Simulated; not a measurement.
{"formula": "BiPO4", "space_group": "P2_1/m", "property": "Seebeck coefficient against doping and temperature", "of": {"carriers": "electrons"}, "method": {"name": "Boltzmann equation at a constant relaxation time, on HSE06's bands with spin–orbit coupling, as our own script fitted them to its levels and r²SCAN's", "program": "The DFT code and BoltzTraP2 26.3.1", "known_error": "In our only tests with gaps over 1 eV in r²SCAN, on three oxides and TiCoSb, whose gaps reach 2.2 eV, it fell short of all 14 measured coefficients, typically by a third."}, "notes": ["BoltzTraP2 interpolated the bands from 544 k-points that symmetry leaves distinct, and misses further points near the edges by about 1 meV.", "Each mass is that of one parabolic band with as many electrons and the same conductivity or Seebeck coefficient.", "The values without an axis are for grains of all orientations side by side. In so low a symmetry the axes are the conductivity's principal ones, which are found anew at each doping and temperature.", "While one sign of carrier conducts, the coefficient depends on how the relaxation time changes with energy, and not on its length. The second set of values has scattering in proportion to the density of states, which in doped crystals missed measurements by more, nearly always falling short, and sometimes had the wrong sign.", "Doping only moves the Fermi level in the static crystal's bands, which is crude at 10²¹ per cm³. Phonon drag and polarons are left out, and whether the crystal can be so doped or so heated isn't calculated.", "The remaining notes are on the crystal's structure and ground state.", "With spin–orbit coupling a gap in r²SCAN is usually too narrow, so it needn't be nearer the real one than the gap without."], "caution": "Some of these results are doubtful; see the notes after them.", "values": {"net_doping_per_cm3": [1e+18, 1e+19, 1e+20, 1e+21], "seebeck_coefficient_microvolt_per_K": {"300 K": [-653, -456, -270, -118], "600 K": [-756, -558, -361, -172], "900 K": [-793, -595, -397, -200]}, "seebeck_coefficient_with_scattering_by_density_of_states_microvolt_per_K": {"300 K": [-536, -339, -157, -71], "600 K": [-680, -483, -290, -137], "900 K": [-750, -552, -356, -176]}, "seebeck_coefficient_by_axis_microvolt_per_K": {"best conducting": {"300 K": [-650, -454, -271, -129], "600 K": [-764, -566, -369, -178], "900 K": [-795, -597, -398, -199]}, "second": {"300 K": [-655, -457, -265, -94], "600 K": [-732, -534, -336, -150], "900 K": [-778, -580, -382, -192]}, "third": {"300 K": [-677, -479, -283, -99], "600 K": [-756, -558, -360, -173], "900 K": [-817, -619, -421, -233]}}, "conductivity_over_relaxation_time_1e18_per_ohm_m_s": {"300 K": [0.021, 0.21, 2.0, 16], "600 K": [0.016, 0.16, 1.6, 14], "900 K": [0.014, 0.14, 1.4, 13]}, "conductivity_over_relaxation_time_by_axis_1e18_per_ohm_m_s": {"best conducting": {"300 K": [0.042, 0.42, 4.0, 34], "600 K": [0.033, 0.33, 3.3, 31], "900 K": [0.029, 0.29, 2.9, 27]}, "second": {"300 K": [0.018, 0.18, 1.7, 12], "600 K": [0.012, 0.12, 1.1, 9.3], "900 K": [0.0092, 0.091, 0.9, 8.0]}, "third": {"300 K": [0.0043, 0.043, 0.44, 3.6], "600 K": [0.0034, 0.034, 0.33, 3.0], "900 K": [0.003, 0.03, 0.3, 2.8]}}, "fermi_level_above_the_conduction_band_bottom_eV": {"300 K": [-0.12, -0.06, 0.0, 0.09], "600 K": [-0.32, -0.2, -0.08, 0.06], "900 K": [-0.54, -0.36, -0.18, 0.02]}, "conductivity_mass_in_electron_masses": {"300 K": [1.3, 1.3, 1.4, 1.7], "600 K": [1.8, 1.8, 1.8, 2.0], "900 K": [2.1, 2.1, 2.1, 2.2]}, "seebeck_mass_in_electron_masses": {"300 K": [3.5, 3.5, 3.7, 4.4], "600 K": [3.8, 3.8, 3.8, 3.7], "900 K": [3.4, 3.4, 3.4, 3.2]}, "highest_power_factor_over_relaxation_time_1e10_W_per_m_K2_s": {"300 K": 24, "600 K": 42, "900 K": 51}, "doping_at_that_power_factor_per_cm3": {"300 K": 7e+20, "600 K": 1e+21, "900 K": 1e+21}, "seebeck_coefficient_at_that_power_factor_microvolt_per_K": {"300 K": -142, "600 K": -175, "900 K": -200}, "gap_of_these_bands_eV": 4.64}, "structure": {"cell": {"a": 4.729, "b": 7.105, "c": 4.883, "beta": 96.7}, "sites": [["Bi", "2e", 0.1627, 0.25, 0.1398], ["P", "2e", 0.6933, 0.25, 0.6259], ["O", "2e", 0.3675, 0.25, 0.605], ["O", "2e", 0.7639, 0.25, 0.324], ["O", "4f", 0.1741, 0.5801, 0.2094]], "relaxed_in": "r²SCAN", "starting_structure": "a calculated one from the Materials Project"}, "ground_state": {"method": "r²SCAN", "program": "dft", "energy_above_hull_meV_per_atom": 0, "magnetic_order": "none"}, "notes_on_the_results": {"notes": ["The bands are r²SCAN's, corrected by a fit to HSE06's own levels at 56 k-points. Near the edges the fit misses a point that is left out of it by about 5 meV, on average.", "The bands have a gap of 4.64 eV, against a gap of 3.89 eV in r²SCAN with spin–orbit coupling.", "Within 0.3 eV of their bottom, the conduction bands have minima at the zone-boundary point k = (0, 0, 0.5) (one valley) and at a point near k = (0.45, 0.5, −0.15) (2 valleys, 0.04 eV higher). Here k is in the reciprocal axes of the conventional cell. Valleys with a barrier of under 15 meV between them count as one.", "The highest power factor is sought among the dopings of 10¹⁷ to 10²¹ per cm³ that give the coefficient the carriers' own sign, and leave the Fermi level within 0.5 eV of the gap. At 900 K it is still rising at one of those limits.", "The remaining notes are on the crystal's structure and ground state.", "The crystal's relaxation moved far from the starting structure.", "Without spin–orbit coupling, a wide gap in r²SCAN of an oxide of Bi is typically within about 10% of the measured edge of absorption."]}, "run_times": {"this_property": ["r²SCAN+SOC single point with band energies, 7 runs (12 atoms, 60 k-points): from 8 s (bands at 11 k-points) to 26 s (bands at 139 k-points) on 16 vCPUs (AMD EPYC), summing to 2.1 min.", "Gaussian-process model of a hybrid's correction to the bands, 3 runs: 2 s each on 4 vCPUs (AMD EPYC), summing to 6 s.", "HSE06+SOC single point with band energies, 2 runs (12 atoms, 24 k-points, light settings): 57 s (bands at 20 k-points) and 67 s (bands at 25 k-points) on 16 vCPUs (AMD EPYC).", "BoltzTraP2, band interpolation and Boltzmann transport (12 atoms, 8 bands, 544 irreducible k-points): 7 s on 4 vCPUs (AMD EPYC).", "BoltzTraP2, band interpolation and search for valleys (12 atoms, 8 bands, 544 irreducible k-points): 4 s on 4 vCPUs (AMD EPYC).", "Together these used 68 vCPU-minutes."]}}